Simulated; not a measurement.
{"formula": "MgPt3B", "space_group": "R-3m", "property": "Bader charges", "method": {"name": "r²SCAN, with Bader's analysis of the density", "program": "our DFT code", "known_error": "In our tests on over 100 crystals, our DFT code's and VASP's mean charges of an element differed by 0.01 e in the median, and by about 0.3 e at most, in perchlorates, where our DFT code's match a calculation with all the electrons."}, "notes": ["A Bader charge is not an oxidation state: in a salt it's usually smaller, and in an alloy it also counts how the atoms share the space.", "Our own script averages the atoms' charges, and gives any maximum of the density on a bond between two like atoms of a non-metal or metalloid to those atoms.", "Electrons between the atoms, as in an electride, count as an atom's unless the density has a maximum there.", "The values leave out spin–orbit coupling."], "values": {"mean_charges_e": {"Mg": 1.63, "Pt": -0.7, "B": 0.48}, "mean_basin_volumes_Å3": {"Mg": 6.0, "Pt": 20.4, "B": 6.0}}, "structure": {"cell": {"a": 5.577, "c": 16.302}, "sites": [["Mg", "6c", 0, 0, 0.1069], ["Pt", "18h", 0.1656, 0.8344, 0.4217], ["B", "6c", 0, 0, 0.331]], "relaxed_in": "r²SCAN", "starting_structure": "a calculated one from the Open Quantum Materials Database"}, "ground_state": {"method": "r²SCAN", "program": "our DFT code", "energy_above_hull_meV_per_atom": 24, "magnetic_order": "none"}, "run_times": {"this_property": ["Our DFT code, r²SCAN single point with Bader charges (10 atoms, 675 k-points): 29 s on 4 vCPUs (AMD EPYC)."]}}